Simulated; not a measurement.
{"formula": "MgTi2O2(PO4)2", "space_group": "P2_1/c", "property": "point defect", "of": {"defect": "Nb on Ti's site"}, "method": {"name": "HSE06 supercell at one k-point, with the atoms held where r²SCAN left them after a search in PBEsol, and corrected for its size", "program": "VASP 6.6.1, with our DFT code for the band gap and the permittivities, and pydefect 0.10.1 for the correction", "known_error": "Twenty donors' levels were 0.13 eV from measured ones on average, but the eight deeper than 0.1 eV were 0.3 off and the worst 1.2."}, "notes": ["Charges from +1 to −1 were calculated, in a supercell of 90 atoms whose images lie 10.4 Å apart. There, at one mean-value k-point, away from Γ, VASP relaxed ten defect structures with PBEsol, and then, with r²SCAN, the best at each charge that the defect held. A relaxation stops, often at its first step in the second functional, once it is predicted to gain under 4 meV more in the first or 8 meV in the second, and that gain is counted. One that runs out of steps may have up to 50 meV left. The size correction (after Kumagai and Oba) uses a static permittivity of 8.9 to 14.2 by axis.", "Only the nearest neighbours are listed, so longer bonds may be left out.", "In such a compound of Ti, HSE06's gap may be too wide as well as too narrow, and the levels' depths err with it.", "The remaining notes are on the crystal's structure and ground state.", "In a wide-gap oxide of Ti, V, Nb, Ta, Mo or W, the gap in r²SCAN is typically 0 to 15% below the measured edge of absorption, by our tests."], "caution": "Some of these results are doubtful; see the notes after them.", "values": {"host_band_gap_eV": 5.07, "stable_charges": [1, 0], "transition_levels": [{"charges": "+1/0", "above_valence_band_eV": 3.86, "below_conduction_band_eV": 1.2}]}, "structure": {"cell": {"a": 7.36, "b": 7.404, "c": 7.323, "beta": 119.47}, "sites": [["Mg", "2a", 0, 0, 0], ["Ti", "4e", 0.2665, 0.2225, 0.793], ["P", "4e", 0.2444, 0.6216, 0.9947], ["O", "4e", 0.0593, 0.7481, 0.4134], ["O", "4e", 0.2139, 0.0034, 0.3136], ["O", "4e", 0.2313, 0.1607, 1.0015], ["O", "4e", 0.2592, 0.5083, 0.1768], ["O", "4e", 0.443, 0.7336, 0.0716]], "relaxed_in": "r²SCAN", "starting_structure": "a calculated one from the Materials Project"}, "ground_state": {"method": "r²SCAN", "program": "our DFT code", "energy_above_hull_meV_per_atom": 0, "magnetic_order": "none"}, "notes_on_the_results": {"notes": ["VASP then ran HSE06 on two of the defect's structures and on the perfect cell, with the atoms held. Those are the states that were stable in r²SCAN or might become so, with any other spin that lay lowest in PBEsol but that neither of the two could hold, and the hybrid hasn't tested any other charge. The valence-band top is the perfect cell's highest level, moved by r²SCAN's step from its k-point to the true top, and the gap of 5.1 eV is HSE06's by our DFT code.", "As the Fermi level rises through the gap, the defect's charge goes from +1 to 0. (+1/0) lies 3.86 eV above the valence-band top and 1.20 eV below the conduction-band bottom. No negative state was found to be stable in the gap.", "Counting from the valence-band top, the study from r²SCAN's energies, in the same gap, has (+1/0) at 4.00 eV.", "At a charge of +1, it has 6 O at 1.82 to 2.15 Å, where Ti had 6 O at 1.73 to 2.20 Å. At a charge of 0, with one unpaired electron and 88% of the atoms' spin on one Nb, it has 6 O at 1.84 to 2.18 Å, where Ti had 6 O at 1.73 to 2.20 Å.", "Where Nb has a partly filled d or f shell, its levels are less sure, since its structures and spins come from semilocal functionals, and a hybrid too can misplace such a shell. At a charge of −1 the extra electrons spread widely from each of the search's usual starting structures that settled in PBEsol, whose conduction band lies too low. So four distorted starting structures were relaxed again at a k-point where that band lies 0.08 eV higher. None gave a settled structure with those electrons localised in the gap. A DX centre isn't ruled out."]}, "run_times": {"this_property": ["Our DFT code, r²SCAN single point (30 atoms, 36 k-points): 15 s on 4 vCPUs (AMD EPYC).", "Our DFT code, HSE06 single point with band energies (30 atoms, 20 k-points, bands at 3 k-points): 1.8 min on 16 vCPUs (AMD EPYC).", "Our DFT code, r²SCAN single point with band energies (30 atoms, 64 k-points, bands at 4 k-points): 7 s on 16 vCPUs (AMD EPYC).", "Our DFT code, r²SCAN DFPT Γ-point phonons, permittivity and Born charges with their ground state (30 atoms, 36 k-points, further k-points of its own for the field's response): 82 s on 16 vCPUs (AMD EPYC).", "pydefect, finite-size charge corrections, 10 runs: 2 to 4 s each on 4 vCPUs (AMD EPYC), summing to 26 s.", "Its runs, timed or not, include those on the perfect crystal, and the semilocal search for the defect's structures."]}}